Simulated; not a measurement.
{"formula": "Lu2HgO4", "space_group": "C2/m", "property": "Bader charges", "method": {"name": "r²SCAN, with Bader's analysis of the density", "program": "our DFT code", "known_error": "In our tests on over 100 crystals, our DFT code's and VASP's mean charges of an element differed by 0.01 e in the median, and by about 0.3 e at most, in perchlorates, where our DFT code's match a calculation with all the electrons."}, "notes": ["Sites are numbered by element in the order of the structure's list, and are given only where an element's atoms differ by 0.05 e or more.", "A Bader charge is not an oxidation state: in a salt it's usually smaller, and in an alloy it also counts how the atoms share the space.", "Our own script averages the atoms' charges, and gives any maximum of the density on a bond between two like atoms of a non-metal or metalloid to those atoms.", "The values leave out spin–orbit coupling.", "The remaining notes are on the crystal's structure and ground state.", "The gap in r²SCAN is typically 20 to 30% too narrow, by our tests."], "values": {"mean_charges_e": {"Lu": 2.2, "Hg": 0.87, "O": -1.32}, "charges_of_unlike_sites_e": {"O1": -1.41, "O2": -1.41, "O3": -1.23, "O4": -1.23}, "mean_basin_volumes_Å3": {"Lu": 11.9, "Hg": 21.1, "O": 13.3}}, "structure": {"cell": {"a": 13.432, "b": 3.504, "c": 9.986, "beta": 123.26}, "sites": [["Lu", "4i", 0.1192, 0, 0.4637], ["Lu", "4i", 0.3412, 0, 0.1979], ["Hg", "4i", 0.3872, 0, 0.839], ["O", "4i", 0.0829, 0, 0.6524], ["O", "4i", 0.2656, 0, 0.3879], ["O", "4i", 0.298, 0, 0.9467], ["O", "4i", 0.4655, 0, 0.7178]], "relaxed_in": "r²SCAN", "starting_structure": "a calculated one, made by putting other elements into a structure from the Materials Project or the Crystallography Open Database and relaxing it with the learned potential PET-OMat"}, "ground_state": {"method": "r²SCAN", "program": "our DFT code", "energy_above_hull_meV_per_atom": 17, "magnetic_order": "none"}, "run_times": {"this_property": ["Our DFT code, r²SCAN single point with Bader charges (14 atoms, 225 k-points): 19 s on 16 vCPUs (Intel Xeon)."]}}